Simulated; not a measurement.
{"formula": "YNiAl2", "space_group": "Cmcm", "property": "relaxed structure and ground state", "method": {"name": "PBE0", "program": "dft", "in_general": "The crystal is relaxed with density functional theory in a plane-wave PAW code, using PBE0, a hybrid functional with a quarter of exact exchange, with spin. DFT starts from a learned potential's guess (PET-MAD or PET-OMat) where that lies near the starting structure, and from the starting structure too where the guess goes far. A few collinear magnetic orders are tried wherever a moment survives, and the relaxation keeps the starting symmetry unless such an order lowers it. All this is at 0 K, for perfectly ordered crystals, without zero-point energy, spin–orbit coupling, a Hubbard U or long-range dispersion forces. Here r²SCAN relaxes each crystal first and searches its magnetic orders. PBE0 then relaxes it again on a coarser k-mesh, and its energy is corrected to the usual mesh by the change that r²SCAN shows between the two. In HSE06, where we tested it, that leaves an error of about 2 meV per atom in an insulator, and up to 20 in a metal. Where both functionals give a crystal no moments and a gap of over 0.15 eV, and r²SCAN shows that the coarser mesh displaces its structure, that is corrected in the same way.", "caveats": ["Elemental Ni's magnetic order and energy are in doubt, since its d orbitals have several states. In our tests in HSE06, a ferromagnet of lower symmetry lay 0.05 eV per atom below the cubic one that was compared."]}, "notes": ["PBE0 began from r²SCAN's result, and ran on a coarser k-mesh. Its energy is corrected to the usual mesh by the change that r²SCAN shows between the two, which in a metal leaves it uncertain by 5 to 20 meV per atom.", "Elemental Ni's magnetic order and energy are in doubt, since its d orbitals have several states. In our tests in HSE06, a ferromagnet of lower symmetry lay 0.05 eV per atom below the cubic one that was compared."], "structure": {"cell": {"a": 4.027, "b": 10.299, "c": 6.811}, "sites": [["Y", "4c", 0, 0.0603, 0.25], ["Ni", "4c", 0, 0.784, 0.25], ["Al", "8f", 0, 0.3397, 0.0554]], "relaxed_in": "PBE0", "starting_structure": "a calculated one from the Materials Project", "before_relaxation": {"space_group": "Cmcm", "cell": {"a": 4.018, "b": 10.292, "c": 6.85}, "sites": [["Y", "4c", 0, 0.0592, 0.25], ["Ni", "4c", 0, 0.7838, 0.25], ["Al", "8f", 0, 0.3381, 0.0557]]}}, "values": {"volume_Å3_per_atom": 17.65, "density_g_per_cm3": 4.74, "formation_energy_eV_per_atom": -0.722, "band_gap_eV": 0.0, "magnetic_order": "none"}, "notes_on_the_results": {"notes": ["Relaxed YNiAl₂: space group Cmcm, 8 atoms in the primitive cell, 17.65 Å³ per atom, 4.74 g/cm³", "Neighbours: Y has 3 Ni (1 at 2.85 and 2 at 3.06 Å), 10 Al (4 at 3.07, 2 at 3.17 and 4 at 3.31 Å) and 2 Y at 3.63 Å. Ni has 6 Al (2 at 2.44 and 4 at 2.48 Å) and 3 Y (1 at 2.85 and 2 at 3.06 Å). Al has 3 Ni (1 at 2.44 and 2 at 2.48 Å), 3 Al (1 at 2.65 and 2 at 2.84 Å) and 5 Y (2 at 3.07, 1 at 3.17 and 2 at 3.31 Å).", "Formation energy: −0.722 eV per atom, from hcp Y (space group P6_3/mmc, ferromagnetic in the lowest state that our search found in PBE0, unlike the real metal), fcc Ni (space group Fm-3m, antiferromagnetic in the lowest state that our search found in PBE0, unlike the real metal) and fcc Al (space group Fm-3m).", "Magnetism: no moments. No lower state with moments came from a search in r²SCAN, or from a start with high spins in PBE0.", "r²SCAN had relaxed the crystal to 17.73 Å³ per atom.", "Band gap (PBE0): none, so it is a metal."]}, "run_times": {"this_calculation": ["r²SCAN single point, 12 runs: from 6 s (8 atoms, 72 k-points, spin-polarised) to 55 s (16 atoms, 150 k-points, spin-polarised, light settings) on 4 vCPUs, summing to 3.2 min.", "r²SCAN single point, 3 runs (spin-polarised, light settings): from 7 s (8 atoms, 240 k-points) to 18 s (16 atoms, 150 k-points) on 16 vCPUs, summing to 32 s.", "r²SCAN relaxation (8 atoms, 300 k-points, 5 steps): 11 s on 4 vCPUs (AMD EPYC 9R45).", "PBE0 single point, 3 runs (8 atoms, 96 k-points): from 93 s to 11 min (spin-polarised) on 16 vCPUs, summing to 17 min.", "PBE0 relaxation (8 atoms, 96 k-points, 5 steps): 3.0 min on 16 vCPUs (AMD EPYC).", "Together these used 5.7 vCPU-hours."]}}